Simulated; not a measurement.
{"formula": "PbBiO2Cl", "space_group": "Cmcm", "property": "the band gap in LAK, TASK, mTASK or HLE17, semilocal stand-ins for a hybrid", "method": {"name": "a meta-GGA made for gaps, starting from the crystal as relaxed in r²SCAN", "program": "VASP 6.6.1", "settings": {"functional": "TASK"}, "run_in": "TASK", "in_general": "Each meta-GGA is self-consistent on the ground state's structure and magnetic order, without spin–orbit coupling. In our tests against measured gaps, mean errors for s–p semiconductors and wide-gap insulators were: TASK +0.1 and −0.5 eV, mTASK +0.4 and +0.5, LAK −0.2 and −2.4, HLE17 −0.3 and −1.7, and r²SCAN −0.6 and −2.5. All were low for oxides with empty d shells, and TASK averaged −0.7 in oxides and fluorides. VASP gives the levels, and our own scripts find the band edges. Any check in GPAW calls Libxc through a wrapper of our own for LAK and HLE17, and makes some of its PAW files afresh.", "caveats": ["With Tl, Pb or Bi, TASK's gaps lay 0.9 eV over the measured ones on average in our 15 tests, partly for want of spin–orbit coupling."]}, "notes": ["With Tl, Pb or Bi, TASK's gaps lay 0.9 eV over the measured ones on average in our 15 tests, partly for want of spin–orbit coupling."], "values": {"band_gap_in_TASK_in_eV": 3.48, "excess_of_the_least_direct_gap_over_the_band_gap_in_TASK_in_eV": 0}, "structure": {"cell": {"a": 5.649, "b": 12.501, "c": 5.592}, "sites": [["Pb", "4c", 0, 0.1064, 0.25], ["Bi", "4c", 0, 0.4118, 0.25], ["O", "8e", 0.2634, 0, 0], ["Cl", "4c", 0, 0.7549, 0.25]], "relaxed_in": "r²SCAN", "starting_structure": "a measured one from the Crystallography Open Database"}, "notes_on_the_results": {"notes": ["Band gap in TASK, by VASP, on the structure that r²SCAN gave: 3.48 eV, direct, at Γ.", "Band gap in r²SCAN itself, by our DFT code in the ground state: 2.57 eV, indirect, from a point near k = (0.58, 0, 0.42) to Γ. Here k is in the reciprocal axes of the conventional cell."]}, "run_times": {"this_calculation": ["VASP, TASK ground state and band-edge search (10 atoms, 48 k-points): 3.0 min on 16 vCPUs (AMD EPYC)."]}}